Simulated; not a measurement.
{"title": "the first reaction of I• near the Si–Si dimer bond of (*Si)₂(*SiH)SiI, on Si(100)-(2×1), with one H on each dimer atom", "sort": "an etchant's first reaction at a bond", "process": "chemical etching, by neutral molecules or atoms in a vacuum, with no ions, light or solvent", "equation": "the surface + I(g) → I (on its neighbour Si52), with the surface's Si49–Si52 (the named bond) parted, and Si49–H75 formed", "notation": "A star marks an atom that is bound to the rest of the solid, a dot a dangling bond, and (g) one molecule or atom in the gas.", "surface": "Si(100)-(2×1), with one H on each dimer atom. On the reacting Si atom, I took the place of H.", "molecules": ["I, iodine atom"], "method": {"slab": "The slab was cut from the bulk crystal, with 7 atomic layers and an H-capped back. The lowest 2 layers and their H are held. For this record DFT relaxed all but the 32 held atoms of the slab's 80 (Si₅₆H₂₃I), in a periodic cell of 10.87 by 10.87 Å at 90° (1.18 nm²) that is 25 Å high.", "dft": "Plane-wave PAW DFT, with a cutoff of 510 eV (around which the plane waves fade out), a 2×2 mesh of k-points shifted from Γ by 0.5 and 0.5 of a step, Gaussian smearing of 0.01 eV and a dipole correction. Each gas is one molecule in a box, at the same cutoff. Structures were converged on r²SCAN+rVV10's own forces, to 0.03 eV/Å unless a doubt says otherwise, by our optimiser, in which a learned potential only chooses the next point. Each energy is then a single point with a search for lower electronic states, magnetic ones included. The values in HSE06-D3(BJ), rev-vdW-DF2 and RPBE are such single points on r²SCAN+rVV10's structures, and not those methods' own minima or saddles. RPBE has no dispersion term, so can put a state that dispersion binds, as it does a large adsorbed molecule, far too high.", "search": "Paths were searched with the potential PET-MAD (PET-MAD-S 1.6, learned from r²SCAN without spin), with D3(BJ) added. From 2 choices of reacting atoms it relaxed 100 poses with the bonds half made, tried to climb from 8 of them to saddles, and drove the bonds from 10 other starts, and found 15 paths, repeats included. The choices were of these sorts: at the reacting atom; at its neighbour. 2 of the lowest paths were then tried in DFT. The record gives one that runs downhill from the gas if there is one, and otherwise the lowest, preferring those without side reactions. Each saddle has a negative curvature in DFT, and was followed down on both sides. A lower path, or another reaction altogether, may exist. Any barrier between the gas and the path's start wasn't searched for in DFT. Beside those counts, a second search from 26 new starts, with another learned potential, offered DFT two further paths. The path that is given came from it. Paths that begin after some other reaction were refused.", "clusters": "A value “on a cluster” is the slab's in HSE06-D3(BJ), plus the named method's less HSE06-D3(BJ)'s on H17I2Si12, which is cut from each structure around the reacting atoms, with H on its 14 cut bonds. A gas is its own cluster. Those runs are the DFT code's, all-electron and scalar-relativistic, with the functionals in x2c-TZVPPall with added diffuse functions, and with no counterpoise correction. Whatever the cluster leaves out, such as most of a molecule's binding by dispersion, stays the hybrid's. As a test of the cut, the change from r²SCAN+rVV10 to HSE06-D3(BJ) in the reaction energy differs by 0.09 eV between cluster and slab, or 10% of that value.", "zero_point_terms": "They are harmonic, from the vibrations of 6 atoms at and around the reacting bonds, with all the others held.", "warnings": "The optimiser's points go through the program's interface for dynamics, which can warn of a trajectory's energy whenever the search jumps to an unrelated structure. A real change of electronic state at a given structure shows against its single point, and is then listed as a doubt."}, "known_errors": ["For five abstractions of H from silanes and germane by H or Br atoms in the gas, whose measured activation energies are 0.03 to 0.22 eV, r²SCAN+rVV10 and HSE06-D3(BJ) gave no barrier, and CCSD(T) on r²SCAN+rVV10's paths was 67% too low, so all missed our mark. The highest step of one atom's removal didn't predict the measured activation energies of eight whole etches of Si and SiO₂, and missed our mark. Three of those, all by halogens or their atoms, had a stage for which no path to a stable product was found, and the other five were off by 0.8 eV on average (about 80%).", "In a random 44 steps with a whole barrier, a harder search from another seed moved that by a mean 0.04 eV (3%), and lowered no highest saddle by over 0.05 eV, but in two it found only a barrier 0.3 or 0.5 eV (5 or 48%) higher. Of eight with a partial or stray path, it lowered one by 1.05 eV (75% of those barriers' mean). Of 11 with no barrier, it gave a saddle in one. ", "Energies are electronic ones, extrapolated to no smearing, with no zero-point, thermal or entropy terms and no spin–orbit coupling. They hold for this slab and coverage, and the slab's size wasn't varied for this case.", "Only this bond was searched, so the etchant may react more easily at another. "], "doubts": ["Semilocal DFT spreads an unpaired electron too widely, which usually lowers a radical's barriers, and can remove them.", "Spin–orbit coupling is left out. It lowers a free halogen atom more than a bound one, so energies from the gas are too low, slightly for Cl and most for I.", "This is the flat monohydride, whereas a wafer that was last cleaned in HF is rougher and richer in H.", "Some of these results are doubtful; see the notes after them."], "reacting_bonds": {"mechanism_searched": "A search for the cleavage of just this bond found no path from the whole etchant and surface. So this one asked only for the radical's binding to either of its atoms, and the equation tells what followed.", "how_the_search_began": "at its neighbour", "bonds_to_form": ["Si52–I81"]}, "outcome": "One saddle was found on the path. The etchant first binds elsewhere (Si43–I81), so the path starts from there.", "values": [{"quantity": "barrier, from where the etchant first binds", "definition": "The energy of the saddle less that of the path's start. Each method takes its own largest such value, among the sound states that it calculated, so in rev-vdW-DF2 and RPBE it's from the adsorbed complex to the saddle.", "eV": {"r²SCAN+rVV10": 0.03, "HSE06-D3(BJ)": 0.06, "rev-vdW-DF2": 0.08, "RPBE": 0.08, "ωB97M-V on a cluster": 0.08}, "agreement": "The slab's 3 methods with dispersion span 0.05 eV.", "zero_point_term_to_add_eV": {"r²SCAN+rVV10": -0.01}}, {"quantity": "saddle's energy from the gas", "definition": "The energy of the saddle less that of the reactants apart. It's negative where the saddle lies below the gas's level.", "eV": {"r²SCAN+rVV10": -0.54, "HSE06-D3(BJ)": -0.63, "rev-vdW-DF2": -0.66, "RPBE": 0.03, "ωB97M-V on a cluster": -0.31}, "agreement": "The slab's 3 methods with dispersion agree on the sign, and span 0.12 eV, or 22% of r²SCAN+rVV10's value.", "zero_point_term_to_add_eV": {"r²SCAN+rVV10": -0.01}}, {"quantity": "reverse barrier, for a part of the step", "definition": "The energy of the saddle less that of the path's end.", "eV": {"r²SCAN+rVV10": 0.36, "HSE06-D3(BJ)": 0.32, "rev-vdW-DF2": 0.27, "RPBE": 0.4, "ωB97M-V on a cluster": 0.26}, "agreement": "The slab's 3 methods with dispersion span 0.09 eV, or 25% of r²SCAN+rVV10's value.", "zero_point_term_to_add_eV": {"r²SCAN+rVV10": 0.05}}, {"quantity": "largest rise", "definition": "Each method's own largest rise from one state to a later one, between the reactants and the products, among the states that it calculated. In r²SCAN+rVV10 it's from the path's start to the saddle.", "eV": {"r²SCAN+rVV10": 0.03, "HSE06-D3(BJ)": 0.06, "rev-vdW-DF2": 0.08, "RPBE": 0.08, "ωB97M-V on a cluster": 0.08}, "agreement": "The slab's 3 methods with dispersion span 0.05 eV.", "zero_point_term_to_add_eV": {"r²SCAN+rVV10": -0.01}}, {"quantity": "adsorption energy", "definition": "The energy of the adsorbed complex less that of the reactants apart. It's negative where the gas binds, before it reacts. Only places near the reacting sites were searched.", "eV": {"r²SCAN+rVV10": -0.55, "HSE06-D3(BJ)": -0.54, "rev-vdW-DF2": -0.75, "RPBE": -0.05, "ωB97M-V on a cluster": null}, "agreement": "The slab's 3 methods with dispersion agree on the sign, and span 0.21 eV, or 38% of r²SCAN+rVV10's value. RPBE, without dispersion, has the same sign as r²SCAN+rVV10.", "zero_point_term_to_add_eV": {"r²SCAN+rVV10": 0.0}}, {"quantity": "reaction energy", "definition": "The energy of the path's end less that of the reactants apart. It's negative where the step releases energy. The product is the minimum in which this path ends, and may not be the lowest.", "eV": {"r²SCAN+rVV10": -0.9, "HSE06-D3(BJ)": -0.95, "rev-vdW-DF2": -0.94, "RPBE": -0.37, "ωB97M-V on a cluster": -0.56}, "agreement": "The slab's 3 methods with dispersion agree on the sign, and span 0.05 eV, or 6% of r²SCAN+rVV10's value. RPBE, without dispersion, has the same sign as r²SCAN+rVV10.", "zero_point_term_to_add_eV": {"r²SCAN+rVV10": -0.07}}], "notes": ["RPBE's values are less sure, since the program warned of the path's start (changed spin).", "ωB97M-V on a cluster gave no energy for the adsorbed complex. A closed shell or a doublet on the cluster can't stand for the slab's spin."], "states": {"about": "All of these are r²SCAN+rVV10's, unless a key names another method. An atom's number is its place in the cell, and a bonded neighbour is any atom within about 1.3 times the sum of the covalent radii, which at a saddle can be a mere contact. Energies count from the surface before the step, with any arriving gas far away. An imaginary wavenumber is from DFT's curvature along a direction that the optimiser's model gave, so its size is a lower limit. Stiff vibrations are the harmonic ones above 1300 cm⁻¹, of the atoms around the reacting bonds alone. Bader's charges are left out where their basins were doubtful, and on a slab with covalent bonds between like atoms, where their signs can mislead. Löwdin's are on another scale, and are too positive by the electrons that their orbitals miss, as their mean shows. Atoms' moments are Hirshfeld's. A slab's gap and edges are those of the whole thin slab at its k-points, surface states and underside included, so they aren't the material's own. Those points omit Γ, so they can overstate even the slab's gap, and serve only to compare states. The dipole is the whole cell's, and is positive where its positive end is on top.", "in_order": [{"state": "the surface before the step", "is": "a minimum", "stiff_vibrations_per_cm": [2168], "bonded_neighbours_Å": {"Si52": "H75 1.49, Si43 2.36, Si44 2.36, Si49 2.41"}, "loewdin_charges_e": {"Si52": 0.15, "mean of all atoms": 0.04}, "gap_eV": {"r²SCAN+rVV10": 1.67, "HSE06-D3(BJ)": 2.1}, "band_edges_from_the_vacuum_eV": {"r²SCAN+rVV10": {"highest_filled": -5.43, "lowest_empty": -3.76}, "HSE06-D3(BJ)": {"highest_filled": -5.69, "lowest_empty": -3.59}}, "dipole_e_Å": -0.09}, {"state": "the arriving gas", "is": "an atom of I", "bonded_neighbours_Å": {"I81": "none"}, "loewdin_charges_e": {"I81": 0.01, "mean of all atoms": 0.01}, "moments_muB": {"molecule": 1.0, "I81": 1.0}}, {"state": "the adsorbed complex", "is": "a minimum off the path, the lowest that was found with the gas whole, which may lie at another site", "energy_eV": -0.55, "lengths_Å": {"I81–Si42": 3.2, "I81–Si43": 3.26}, "stiff_vibrations_per_cm": [2203], "bonded_neighbours_Å": {"Si42": "Si50 2.37, Si55 2.37, Si39 2.40, Si38 2.41", "Si43": "Si52 2.36, Si51 2.37, Si36 2.39, Si39 2.40", "I81": "none"}, "loewdin_charges_e": {"Si42": 0.06, "Si43": 0.06, "I81": -0.28, "mean of all atoms": 0.04}, "moments_muB": {"cell": 1.0, "I81": 0.27}, "gap_eV": {"r²SCAN+rVV10": 0.07, "HSE06-D3(BJ)": 0.12}, "dipole_e_Å": -0.4}, {"state": "the path's start", "is": "a minimum", "energy_eV": -0.58, "lengths_Å": {"Si52–I81": 3.47}, "stiff_vibrations_per_cm": [2202], "bonded_neighbours_Å": {"Si52": "H75 1.48, Si44 2.36, Si43 2.38, Si49 2.39", "I81": "Si43 2.76"}, "loewdin_charges_e": {"Si52": 0.18, "I81": -0.15, "mean of all atoms": 0.04}, "moments_muB": {"cell": 1.0, "I81": 0.26, "Si36": 0.23}, "gap_eV": {"r²SCAN+rVV10": 0.26, "HSE06-D3(BJ)": 0.61}, "dipole_e_Å": -0.27, "other_bonds_since_the_reactants": "Si43–I81 formed"}, {"state": "the saddle", "is": "a saddle", "energy_eV": -0.54, "lengths_Å": {"Si52–I81": 2.89}, "imaginary_wavenumber_per_cm": 31, "stiff_vibrations_per_cm": [2139], "bonded_neighbours_Å": {"Si52": "H75 1.49, Si44 2.36, Si43 2.46, Si49 2.47, I81 2.89", "I81": "Si52 2.89"}, "loewdin_charges_e": {"Si52": 0.18, "I81": -0.17, "mean of all atoms": 0.04}, "moments_muB": {"cell": 1.0, "I81": 0.33, "Si43": 0.11}, "gap_eV": {"r²SCAN+rVV10": 0.36, "HSE06-D3(BJ)": 0.7}, "dipole_e_Å": -0.24}, {"state": "the path's end", "is": "a minimum", "energy_eV": -0.9, "lengths_Å": {"Si52–I81": 2.47}, "bonded_neighbours_Å": {"Si52": "H75 1.69, Si43 2.34, Si44 2.34, I81 2.47", "I81": "Si52 2.47"}, "loewdin_charges_e": {"Si52": 0.23, "I81": -0.08, "mean of all atoms": 0.04}, "moments_muB": {"cell": 1.0, "Si49": 0.26, "Si52": 0.23}, "gap_eV": {"r²SCAN+rVV10": 0.58, "HSE06-D3(BJ)": 0.87}, "dipole_e_Å": -0.11, "other_bonds_since_the_reactants": "Si49–H75 formed, and Si49–Si52 parted"}]}, "structures": {"about": "Positions in Å of the reacting groups and the atoms that hold them, with the vacuum along +z. The minima and saddles are r²SCAN+rVV10's. The slab is periodic in its plane, so two bonded atoms may be printed a cell apart.", "the path's start": "Si43 4.10 1.33 14.08; Si44 6.70 4.17 13.70; Si49 3.17 5.03 14.86; Si52 4.90 3.38 14.99; H75 5.28 3.28 16.42; I81 5.27 0.20 16.32", "the saddle": "Si43 3.98 1.44 13.81; Si44 6.72 4.16 13.72; Si49 3.13 4.97 14.84; Si52 4.95 3.33 15.05; H75 5.20 3.72 16.47; I81 5.78 0.90 16.37", "the path's end": "Si43 4.02 1.37 13.72; Si44 6.78 4.14 13.72; Si49 2.90 5.25 14.99; Si52 5.26 2.89 14.98; H75 4.10 4.05 15.39; I81 6.20 1.95 17.06"}, "notes_on_the_results": {"doubts": ["By the path's end, Si49–Si52 parted too. The search didn't ask for that, and the energies include it.", "One of the potential's lowest adsorbed complexes reacted as DFT relaxed it, by this step or another, so there may be a way with no barrier.", "In the adsorbed complex the gas has no covalent bond to the surface, but has taken 0.4 of an electron from it by Bader's charges, and the gap is only 0.07 eV. Semilocal DFT favours such a transfer, so that state is probably too low."]}, "run_times": ["r²SCAN+rVV10 relaxation, with the learned potential PET-MAD choosing the steps, 10 runs (80 to 81 atoms): 21 to 767 s each on 16 vCPUs (AMD EPYC, Intel Xeon).", "r²SCAN+rVV10 single point, with a search for lower electronic states, 13 runs (80 to 81 atoms): 52 to 570 s each on 16 vCPUs (AMD EPYC, AMD EPYC 9755, Intel Xeon, Intel Xeon 6975P-C, Intel Xeon Platinum 8488C).", "search for the step's paths with the learned potential PET-MAD and D3(BJ), 2 runs (81 atoms): 462 to 1,177 s each on 16 vCPUs (AMD EPYC, Intel Xeon).", "starts for a second search with the learned potential PET-MAD and D3(BJ), 2 runs (81 atoms): 114 to 134 s each on 8 vCPUs (AMD EPYC).", "searches for saddles and their ends with a learned potential, and not DFT, 2 runs (81 atoms): 54 to 123 s each on one shared H100.", "r²SCAN+rVV10 relaxation of a molecule in the DFT code, with the learned potential PET-MAD choosing the steps (1 atoms): 49 s on 8 vCPUs (AMD EPYC).", "r²SCAN+rVV10 single point of a molecule in the DFT code, with a search for lower electronic states (1 atoms): 74 s on 8 vCPUs (AMD EPYC).", "r²SCAN+rVV10 search for saddles and their ends in the DFT code, with the learned potential PET-MAD choosing the steps, 2 runs (81 atoms): 1,755 to 2,766 s each on 16 vCPUs (AMD EPYC, Intel Xeon).", "search for the lowest product with the learned potential PET-MAD and D3(BJ) (81 atoms): 134 s on 16 vCPUs (AMD EPYC).", "rev-vdW-DF2 single point of a molecule in the DFT code, with a search for lower electronic states (1 atoms): 57 s on 8 vCPUs (AMD EPYC).", "RPBE single point of a molecule in the DFT code, with a search for lower electronic states (1 atoms): 26 s on 8 vCPUs (AMD EPYC).", "HSE06-D3(BJ) single point of a molecule in the DFT code, with a search for lower electronic states (1 atoms): 38 s on 8 vCPUs (AMD EPYC).", "rev-vdW-DF2 single point, with a search for lower electronic states, 5 runs (80 to 81 atoms): 38 to 120 s each on 16 vCPUs (AMD EPYC).", "RPBE single point, with a search for lower electronic states, 5 runs (80 to 81 atoms): 72 to 118 s each on 16 vCPUs (AMD EPYC 9755, Intel Xeon).", "HSE06-D3(BJ) single point, with a search for lower electronic states, 5 runs (80 to 81 atoms): 14 to 23 s each on one H100.", "r²SCAN+rVV10 force constants by finite differences in the DFT code, 8 runs (80 to 81 atoms): 183 to 1,379 s each on 16 vCPUs (AMD EPYC, AMD EPYC 9755, Intel Xeon).", "r²SCAN+rVV10 force constants by finite differences in the DFT code (1 atoms): 93 s on 8 vCPUs (AMD EPYC).", "single points on a second search's paths with the learned potential PET-MAD and D3(BJ) (81 atoms): 35 s on 4 vCPUs (AMD EPYC).", "rev-vdW-DF2 single points on 3 structures in the DFT code, with a search for lower electronic states (81 atoms): 563 s on 16 vCPUs (Intel Xeon).", "RPBE single points on 3 structures in the DFT code, with a search for lower electronic states (81 atoms): 135 s on 16 vCPUs (AMD EPYC).", "HSE06-D3(BJ) single points on 3 structures in the DFT code, with a search for lower electronic states (81 atoms): 62 s on one H100.", "single points of a molecule or a capped cluster in HSE06-D3(BJ), ωB97M-V, r²SCAN+rVV10, in a triple-zeta basis, in the DFT code, 5 runs (1 to 31 atoms): 7 to 485 s each on 8 vCPUs (AMD EPYC, Intel Xeon).", "search for open lines to the bond with the learned potential PET-MAD and D3(BJ) (81 atoms): 205 s on 16 vCPUs (Intel Xeon).", "r²SCAN+rVV10 search for a direct attack in the DFT code, with the learned potential PET-MAD choosing the steps, 2 runs (81 atoms): 1,156 to 1,230 s each on 16 vCPUs (Intel Xeon).", "search for an intact product with the learned potential PET-MAD and D3(BJ) (81 atoms): 283 s on 16 vCPUs (AMD EPYC)."]}